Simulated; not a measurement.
{"formula": "Y4Ru2Au", "space_group": "R-3m", "property": "optical response and colour of a metal", "method": {"name": "r²SCAN", "program": "dft", "known_error": "In our tests on 21 metals, its reflectance near 633 nm missed the measured one by 4 percentage points in the median, but by 19 to 28 in copper, TiN and AuAl₂, and in an earlier test by 38 in VN."}, "notes": ["The spectrum is that of independent particles, without local fields or spin–orbit coupling. The free electrons' damping isn't calculated, but taken as 0.1 eV. The transitions between bands are smeared by 0.1 eV, and their lifetimes, which would smooth peaks and dips, are left out.", "A reflectance is a flat surface's at normal incidence, and the colour is that of its mirror reflection in daylight. They and ε are means over polarisations. The film is free-standing and has that mean ε, and the sunlight is AM1.5G. The sphere is far smaller than the wavelength, and a value for a range is a mean over photon energy.", "The lowest plasmon is taken as the first energy at which ε₁ rises through zero with an ε₂ under 2, or under 5 if that zero is sharp. The strongest peak of energy loss can lie far higher. Over 8 eV ε₁ often grazes zero, so the plasmon can be many eV wide, and another zero could have counted. Its energy hasn't been tested against measurement."], "structure": {"cell": {"a": 4.866, "c": 23.533}, "sites": [["Y", "6c", 0, 0, 0.1289], ["Y", "6c", 0, 0, 0.3799], ["Ru", "6c", 0, 0, 0.252], ["Au", "3a", 0, 0, 0]], "relaxed_in": "r²SCAN", "starting_structure": "a calculated one from the Alexandria database"}, "values": {"unscreened_plasma_energy_of_free_electrons_eV": 3.27, "least_unscreened_plasma_energy_over_polarisations_eV": 2.98, "polarisation_of_plasmon_and_onset": "across c", "lowest_plasmon_eV": 11.34, "interband_onset_eV": null, "reflectance_percent": {"450 nm": 49, "550 nm": 54, "633 nm": 60, "650 nm": 61}, "permittivity_at_633_nm": {"ε1": -6.1, "ε2": 19}, "interband_ε2": {"0.5 eV": 50, "0.75 eV": 44, "1 eV": 38, "1.25 eV": 27, "1.5 eV": 32, "2 eV": 18, "3 eV": 11, "5 eV": 8.1}, "plasmonic_quality_−ε1/ε2_at_633_nm": 0.31, "colour_CIELAB": {"L*": 79, "a*": 2, "b*": 6, "C*": 6}, "sunlight_absorbed_by_an_opaque_piece_percent": 42, "daylight_through_a_10_nm_film_percent": 27, "width_of_hyperbolic_range_eV": 0.0, "absorption_of_a_small_sphere_in_water_um2_per_um3": {"400 to 700 nm": 19, "700 to 1350 nm": 4.7}, "mean_interband_ε2_from_800_to_2500_nm": 37}, "ground_state": {"method": "r²SCAN", "program": "dft", "energy_above_hull_meV_per_atom": 69, "magnetic_order": "none"}, "notes_on_the_results": {"notes": ["The free electrons' plasma energy is 3.27 eV (3.4 across c and 3.0 along c). The plasmon is given for light polarised across c, where the crystal conducts best. That polarisation's ε₁ first rises through zero at 1.20 eV, but with an ε₂ of 27 that is too damped to count as a plasmon. The lowest zero that is sharp, or has little loss, is the plasmon at 11.34 eV.", "Up to 8 eV, the mean ε₂ of the transitions between bands has a local peak of 9.7 at 5.4 eV. For light polarised across c, the ε₂ of the transitions between bands is already over 1 at 0.3 eV, the lowest energy that is looked at, so no onset is given. A clear window, in which it stays under 1 just above the plasmon, is looked for only where the plasmon lies under 5 eV.", "At 633 nm, depending on the polarisation, it reflects 58% across c and 63% along c, a contrast of 5 points.", "The absorption of a small sphere of it in water has no strong, clear peak between 0.5 and 5 eV, but rises to 57 μm² per μm³ by 5 eV. The sphere's plasmon needs ε₁ near −3.5 and a small ε₂.", "From 3.13 eV to 3.81 eV, ε₁ is negative for one polarisation and positive for another, and that is the widest of several such stretches. But to count as hyperbolic it has to be larger in size than ε₂ in both, and no such range is 0.05 eV wide. Within that stretch it comes nearest at 3.36 eV, where ε is −1.5 + 10i across c and 1.0 + 11i along c."]}, "run_times": {"this_property": ["r²SCAN single point with independent-particle optics (7 atoms, 392 k-points, 125 bands, k·p interpolation between the k-points): 77 s on 4 vCPUs (AMD EPYC)."]}}